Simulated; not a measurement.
{"series": "A free film of a compound in the phase polar orthorhombic (Pca2₁) with (001) faces, 4 layers of cations thick, at its crystal's own lattice, with 2 × (O replaced by 2 F) on each face of the cell", "what_changes": "the compound", "about": "These values are gathered from the members' own records, and the series may have further members that aren't given here. A pair of members is compared in the methods that have both. The methods disagree on it if two put it in opposite orders, each by more than any stated margin, and it's otherwise too close to tell if one is within that margin. Signs are counted likewise. A percentage is null where the mean size is within the margin. Agreement between methods doesn't show that they're right.", "quantities": [{"quantity": "the film's energy over the compound's usual crystal, against free HF and H2O at 0 K, in meV per cation", "methods_and_checks": ["Single points, in VASP unless another code is named, on r²SCAN+rVV10 structures that the learned potential PET-MAD searched, at 0 K with static nuclei. One-shot HSE06 is HSE06's energy and levels on r²SCAN+rVV10's orbitals, without self-consistency. It hasn't been checked against measurements. A search with twice the effort, from another seed, found a lower form, by over 0.02 J/m², in 3 of 34 films with an ending or moved ions that keep their phase. The largest gain was 0.09 J/m², or 8% of their mean surface energy. The records give the forms so found, but a film with no such start may have missed as much."], "members": [{"member": "HfO2", "note": "It has left its phase, as it was cut.", "r²SCAN+rVV10": -544.0, "r²SCAN": -597.5, "PBEsol": -498.4, "LDA": -587.1, "one-shot HSE06": -540.8, "HSE06": -542.3}, {"member": "ZrO2", "note": "It has left its phase, as it was cut.", "r²SCAN+rVV10": -560.9, "r²SCAN": -610.4, "PBEsol": -518.0, "LDA": -601.9, "one-shot HSE06": -563.4, "HSE06": -565.3}, {"member": "Hf0.5Zr0.5O2", "note": "It has left its phase, as it was cut.", "r²SCAN+rVV10": -553.2, "r²SCAN": -604.8, "PBEsol": -509.0, "LDA": -595.3, "one-shot HSE06": -553.2, "HSE06": -554.9}], "agreement": {"margin": 3.0, "all methods": {"on_each_member's_sign": {"agree": 3, "disagree": 0}, "on_each_pair's_order": {"agree": 3, "disagree": 0}}, "r²SCAN against r²SCAN+rVV10": {"on_each_member's_sign": {"agree": 3, "disagree": 0}, "on_each_pair's_order": {"agree": 3, "disagree": 0}, "mean_difference": -51.5, "mean_absolute_difference_as_percent_of_the_mean_size": 9.3, "mean_absolute_difference_in_changes_between_members_as_percent_of_their_mean_size": 23.7}, "PBEsol against r²SCAN+rVV10": {"on_each_member's_sign": {"agree": 3, "disagree": 0}, "on_each_pair's_order": {"agree": 3, "disagree": 0}, "mean_difference": 44.2, "mean_absolute_difference_as_percent_of_the_mean_size": 8.0, "mean_absolute_difference_in_changes_between_members_as_percent_of_their_mean_size": 16.0}, "LDA against r²SCAN+rVV10": {"on_each_member's_sign": {"agree": 3, "disagree": 0}, "on_each_pair's_order": {"agree": 3, "disagree": 0}, "mean_difference": -42.1, "mean_absolute_difference_as_percent_of_the_mean_size": 7.6, "mean_absolute_difference_in_changes_between_members_as_percent_of_their_mean_size": 12.4}, "one-shot HSE06 against r²SCAN+rVV10": {"on_each_member's_sign": {"agree": 3, "disagree": 0}, "on_each_pair's_order": {"agree": 3, "disagree": 0}, "mean_difference": 0.233, "mean_absolute_difference_as_percent_of_the_mean_size": 0.3, "mean_absolute_difference_in_changes_between_members_as_percent_of_their_mean_size": 33.7}, "HSE06 against r²SCAN+rVV10": {"on_each_member's_sign": {"agree": 3, "disagree": 0}, "on_each_pair's_order": {"agree": 3, "disagree": 0}, "mean_difference": -1.47, "mean_absolute_difference_as_percent_of_the_mean_size": 0.5, "mean_absolute_difference_in_changes_between_members_as_percent_of_their_mean_size": 36.1}}}, {"quantity": "the film's gap, in eV", "methods_and_checks": ["Single points, in VASP unless another code is named, on r²SCAN+rVV10 structures that the learned potential PET-MAD searched, at 0 K with static nuclei. One-shot HSE06 is HSE06's energy and levels on r²SCAN+rVV10's orbitals, without self-consistency. The crystals' ionisation energies in HSE06, one-shot or self-consistent, against 9 from photoemission on oxides and GaN: 7% off on average (our mark is 10%), and 3 are too large in size; the changes between them are 71% off (mark 50%), and 24 of 27 go the right way. This missed our marks. A search with twice the effort, from another seed, found a lower form, by over 0.02 J/m², in 3 of 34 films with an ending or moved ions that keep their phase. The largest gain was 0.09 J/m², or 8% of their mean surface energy. The records give the forms so found, but a film with no such start may have missed as much. One-shot gaps are wider than self-consistent ones by 10% in TiO2, 32% in CeO2, and within 5% of them in our other compounds that had both."], "members": [{"member": "HfO2", "note": "It has left its phase, as it was cut.", "r²SCAN+rVV10": 4.93, "one-shot HSE06": 6.17, "HSE06": 6.08}, {"member": "ZrO2", "note": "It has left its phase, as it was cut.", "r²SCAN+rVV10": 4.55, "one-shot HSE06": 5.77, "HSE06": 5.68}, {"member": "Hf0.5Zr0.5O2", "note": "It has left its phase, as it was cut.", "r²SCAN+rVV10": 4.59, "one-shot HSE06": 5.82, "HSE06": 5.73}], "agreement": {"margin": 0.05, "all methods": {"on_each_member's_sign": {"agree": 3, "disagree": 0}, "on_each_pair's_order": {"agree": 2, "disagree": 0, "too_close_to_tell": 1}}, "one-shot HSE06 against r²SCAN+rVV10": {"on_each_member's_sign": {"agree": 3, "disagree": 0}, "on_each_pair's_order": {"agree": 2, "disagree": 0, "too_close_to_tell": 1}, "mean_difference": 1.23, "mean_absolute_difference_as_percent_of_the_mean_size": 26.2, "mean_absolute_difference_in_changes_between_members_as_percent_of_their_mean_size": 5.3}, "HSE06 against r²SCAN+rVV10": {"on_each_member's_sign": {"agree": 3, "disagree": 0}, "on_each_pair's_order": {"agree": 2, "disagree": 0, "too_close_to_tell": 1}, "mean_difference": 1.14, "mean_absolute_difference_as_percent_of_the_mean_size": 24.3, "mean_absolute_difference_in_changes_between_members_as_percent_of_their_mean_size": 5.3}}}, {"quantity": "the vacuum's level beside the polarisation's negative face, over that beside its positive one, in eV", "methods_and_checks": ["Single points, in VASP unless another code is named, on r²SCAN+rVV10 structures that the learned potential PET-MAD searched, at 0 K with static nuclei. One-shot HSE06 is HSE06's energy and levels on r²SCAN+rVV10's orbitals, without self-consistency. It hasn't been checked against measurements. A search with twice the effort, from another seed, found a lower form, by over 0.02 J/m², in 3 of 34 films with an ending or moved ions that keep their phase. The largest gain was 0.09 J/m², or 8% of their mean surface energy. The records give the forms so found, but a film with no such start may have missed as much."], "members": [{"member": "HfO2", "note": "It has left its phase, as it was cut.", "r²SCAN+rVV10": 0.0, "r²SCAN": 0.0, "PBEsol": 0.0, "LDA": 0.0}, {"member": "ZrO2", "note": "It has left its phase, as it was cut.", "r²SCAN+rVV10": 0.0, "r²SCAN": 0.0, "PBEsol": 0.0, "LDA": 0.0}, {"member": "Hf0.5Zr0.5O2", "note": "It has left its phase, as it was cut.", "r²SCAN+rVV10": 0.0, "r²SCAN": 0.0, "PBEsol": 0.0, "LDA": 0.0}], "agreement": {"margin": 0.05, "all methods": {"on_each_member's_sign": {"agree": 0, "disagree": 0, "too_close_to_tell": 3}, "on_each_pair's_order": {"agree": 0, "disagree": 0, "too_close_to_tell": 3}}, "r²SCAN against r²SCAN+rVV10": {"on_each_member's_sign": {"agree": 0, "disagree": 0, "too_close_to_tell": 3}, "on_each_pair's_order": {"agree": 0, "disagree": 0, "too_close_to_tell": 3}, "mean_difference": 0.0, "mean_absolute_difference_as_percent_of_the_mean_size": null, "mean_absolute_difference_in_changes_between_members_as_percent_of_their_mean_size": null}, "PBEsol against r²SCAN+rVV10": {"on_each_member's_sign": {"agree": 0, "disagree": 0, "too_close_to_tell": 3}, "on_each_pair's_order": {"agree": 0, "disagree": 0, "too_close_to_tell": 3}, "mean_difference": 0.0, "mean_absolute_difference_as_percent_of_the_mean_size": null, "mean_absolute_difference_in_changes_between_members_as_percent_of_their_mean_size": null}, "LDA against r²SCAN+rVV10": {"on_each_member's_sign": {"agree": 0, "disagree": 0, "too_close_to_tell": 3}, "on_each_pair's_order": {"agree": 0, "disagree": 0, "too_close_to_tell": 3}, "mean_difference": 0.0, "mean_absolute_difference_as_percent_of_the_mean_size": null, "mean_absolute_difference_in_changes_between_members_as_percent_of_their_mean_size": null}}}]}